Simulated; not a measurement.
{"formula": "NaLiTlCl3", "space_group": "P2_1/m", "property": "electric field gradients and quadrupole couplings", "method": {"name": "r²SCAN+rVV10", "program": "dft", "known_error": "In our tests on 74 crystals, 83 quadrupole couplings of various elements lay typically 10% from the measured ones, and within 25% four times in five, though small ones can be far off."}, "notes": ["The gradients are for atoms at rest. Vzz is the tensor's principal value of largest size. A coupling is the size of eQVzz/h, for the isotope's tabulated quadrupole moment Q (Stone, IAEA, INDC(NDS)-0833, 2021). A site's number counts its element's sites in the structure's order.", "Spin–orbit coupling is left out, which can move the gradients at and beside Tl. In our tests it moved some heavy elements' by next to nothing, and Bi's in Bi₂Se₃ by over half.", "We haven't compared a gradient at Tl with measurement, so the known error doesn't cover it.", "The remaining notes are on the crystal's structure and ground state.", "Without spin–orbit coupling, the gap in r²SCAN+rVV10 of a halide of Tl or Pb is typically about 10% too narrow.", "With spin–orbit coupling a gap in r²SCAN+rVV10 is usually too narrow, so it needn't be nearer the real one than the gap without."], "caution": "Some of these results are doubtful; see the notes after them.", "structure": {"cell": {"a": 8.405, "b": 4.113, "c": 9.074, "beta": 105.65}, "sites": [["Na", "2e", 0.163, 0.25, 0.1369], ["Li", "2e", 0.5948, 0.25, 0.6116], ["Tl", "2e", 0.7087, 0.25, 0.2285], ["Cl", "2e", 0.0425, 0.25, 0.8273], ["Cl", "2e", 0.3143, 0.25, 0.4614], ["Cl", "2e", 0.6104, 0.25, 0.8693]], "relaxed_in": "r²SCAN+rVV10", "starting_structure": "a calculated one from the Alexandria database"}, "values": {"sites": {"Na": {"Vzz_1e21_V_per_m2": -0.148, "asymmetry": 0.73, "isotope": "23Na", "quadrupole_coupling_size_MHz": 0.373, "highest_NQR_line_MHz": 0.202}, "Li": {"Vzz_1e21_V_per_m2": 0.05, "asymmetry": 0.08, "isotope": "7Li", "quadrupole_coupling_size_MHz": 0.048, "highest_NQR_line_MHz": 0.024}, "Tl": {"Vzz_1e21_V_per_m2": 5.05, "asymmetry": 0.8}, "Cl1": {"Vzz_1e21_V_per_m2": -2.53, "asymmetry": 0.11, "Vzz_axis": "towards a neighbouring Na", "isotope": "35Cl", "quadrupole_coupling_size_MHz": 5.0, "highest_NQR_line_MHz": 2.51}, "Cl2": {"Vzz_1e21_V_per_m2": 1.55, "asymmetry": 0.89, "Vzz_axis": "along b", "isotope": "35Cl", "quadrupole_coupling_size_MHz": 3.06, "highest_NQR_line_MHz": 1.72}, "Cl3": {"Vzz_1e21_V_per_m2": 2.0, "asymmetry": 0.16, "Vzz_axis": "towards a neighbouring Li", "isotope": "35Cl", "quadrupole_coupling_size_MHz": 3.94, "highest_NQR_line_MHz": 1.98}}}, "ground_state": {"method": "r²SCAN+rVV10", "program": "dft", "energy_above_hull_meV_per_atom": 46, "magnetic_order": "none"}, "notes_on_the_results": {"notes": ["By Löwdin's projections, Cl1's p orbital along the axis of Vzz holds 1.93 electrons, and the two across it 1.85 each on average; Cl2's p orbital along the axis of Vzz holds 1.90 electrons, and the two across it 1.91 each on average; Cl3's p orbital along the axis of Vzz holds 1.86 electrons, and the two across it 1.89 each on average. These counts move charge from anions to cations, so they compare only between sites with like neighbours, and to about 0.03 electron. In our tests an imbalance of under 0.2 electron followed the gradient poorly.", "Where the asymmetry is near 1, Vzz's sign and axis say little."]}, "run_times": {"this_property": ["r²SCAN+rVV10 single point with electric field gradients (12 atoms, 144 k-points): 10 s on 16 vCPUs (Intel Xeon).", "r²SCAN+rVV10 single point (12 atoms, 144 k-points): 11 s on 16 vCPUs (Intel Xeon).", "Together these used 5.6 vCPU-minutes."]}}